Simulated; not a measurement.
{"material": "amorphous SiO₂/largely crystalline HfO₂ with an oxide layer of 50% Nd and 50% P", "family": "dipole layers between amorphous silica and largely crystalline hafnia", "design": {"dopant": "Nd", "codopant": "P", "share": 50}, "added_cations_1e14_per_cm2": {"Nd": 3.63, "P": 3.63}, "method": "Learned potentials made this structure. NEP89 quenched the two films, and PET-MAD relaxed them, and then, with every mass set to 25 u, melted the middle of the stack at 5000 K, held it at 3200 K for 4.5 ps, cooled it to 1400 K in 9 ps and then to 100 K, and relaxed it. r²SCAN in our DFT code at 500 eV (PAW, Γ point, dipole correction) then relaxed it for up to 12 steps, towards 0.12 eV/Å. Atoms tagged 0 stayed where the potentials put them, and those tagged 2 moved as one body. The undoped stacks' and crystalline oxides' values were calculated beforehand in our DFT code, with the same PAW files. A threshold shift is the vacuum step of a blank, which is the same stack with a layer of HfO₂, less this stack's. The learned potential is poor for open 4f shells, so it melted La in place of Nd, and only the DFT relaxation tells the two apart. There Nd is trivalent, with its 4f electrons held in the core, so their levels are left out of the gap. In trials with P alone, no chain of bonds joined the silica to the hafnia in 3 of 16 cells. The shift of such a cell is that of two separate faces with the oxide between them, and not of a bonded gate stack.", "check_against_measurements": "This method missed its check: for six elements, differences between mean shifts were 0.32 V off, where 0.25 was allowed and predicting no change gives 0.44. That supports a large change's direction, and not its size. The other quantities are unchecked. No measured shift was compared for Nd. No measured shift was compared for P.", "limits": "There is no silicon channel, gate metal or fixed charge, and the layer was put at the interface by hand. The potentials have no explicit long-range electrostatics. PET-MAD's energies favour large dipoles more than r²SCAN's do, so it probably exaggerates differences between layers. The slab's free faces can set its gap. The melt's height is fixed by an assumed volume for each oxide, which the added thickness mostly repeats.", "note": "This is one small glass. Its step scatters from glass to glass by 0.6 to 1.2 V, depending on the layer, so only the mean of many is a prediction. A state's shares are as our DFT code divides it among the atoms, and another division would give other shares.", "caution": "Some of these results are doubtful; see the notes after them.", "zero_of_the_shifts": "The blank only adds HfO₂ to HfO₂, which should shift nothing, yet its vacuum step lies 0.26 ± 0.05 V from that of the stack with no layer, for an unknown cause. So the zero of these shifts is unsure by about that much, and those from the blank were mostly more negative than the measured ones.", "threshold_shift_of_all_cells_V": {"mean": -0.519, "standard_error": 0.081, "cells": 128, "mean_from_the_stack_with_no_layer": -0.254}, "r2SCAN": {"vacuum_step_hafnia_less_silica_eV": -0.441, "slab_gap_eV": 4.287, "highest_filled_state_shares": {"Si": 0.02, "O": 0.96, "Hf": 0.0, "Nd": 0.01, "P": 0.0}, "lowest_empty_state_shares": {"Si": 0.0, "O": 0.46, "Hf": 0.48, "Nd": 0.06, "P": 0.0}, "threshold_shift_V": -1.099, "largest_force_left_eV_per_angstrom": 0.085, "dopants": {"Nd": {"effective_coordination_number": 5.36, "oxygen_bond_angstrom": 2.416, "share_of_its_oxygens_on_Si": 0.21, "share_of_its_oxygens_on_Hf": 0.63}, "P": {"effective_coordination_number": 3.98, "oxygen_bond_angstrom": 1.545, "share_of_its_oxygens_on_Si": 0.0, "share_of_its_oxygens_on_Hf": 0.75}}, "Si_O_Si_bridges": 47, "oxygens_on_one_Si": 3, "O_O_bonds": 0}, "structure_from_the_learned_potentials": {"cell_angstrom": [10.5, 10.5, 30.0], "elements": "Si O Si O O O O Si Si Si O Si Si O O O O O Si O O O Si Si O O Si O O Si Si O Si O O O O O Si O O Si O O O O O Si Si O O O O Si Si O O O O O O Si Si O O O O Si O Si O O O Hf Hf O Hf Hf O Hf Hf O O O O O O O O O Hf Hf Hf O O O O O O O Hf Hf Hf Hf O O O O Hf O O O Hf O O Hf O O O O O Hf O O O O O Hf O O O O Hf O Hf Hf Hf Hf O O O O O Hf O Nd P P O O Nd O O Nd O O Nd O O O P O O O O O O P", "tags": "111110010000110110011101010101100001001110000101001011000001110010111011222111211211211111222111121211121212111112122212112122121112111112111221111111111111111111111111", "positions_angstrom": [[6.35, 6.951, 9.578], [7.38, 9.348, 14.628], [1.781, 4.408, 10.627], [3.423, 1.328, 12.058], [7.174, 0.421, 9.767], [4.228, 0.771, 5.989], [3.615, 0.023, 8.344], [9.906, 5.779, 9.93], [8.544, 1.323, 6.105], [1.654, 8.799, 6.61], [7.317, 7.693, 6.087], [6.32, 3.353, 6.142], [7.688, 6.171, 12.072], [7.035, 3.146, 10.199], [10.498, 6.438, 8.531], [6.352, 6.203, 11.045], [8.766, 6.583, 10.708], [3.289, 8.769, 6.44], [4.272, 9.977, 6.959], [6.702, 8.481, 9.834], [0.738, 0.792, 12.008], [8.132, 7.592, 12.826], [1.027, 1.058, 5.821], [5.804, 3.051, 9.168], [3.034, 5.487, 8.006], [4.629, 2.158, 9.813], [7.544, 6.204, 6.729], [9.033, 10.118, 12.558], [8.376, 9.32, 7.97], [1.915, 1.806, 12.446], [8.448, 3.505, 10.899], [3.107, 3.1, 7.116], [0.102, 6.146, 6.951], [7.594, 2.522, 5.557], [7.888, 10.376, 5.69], [9.346, 4.232, 9.749], [9.104, 5.886, 6.422], [1.35, 9.315, 8.151], [3.795, 0.977, 10.526], [9.73, 0.133, 9.97], [0.729, 5.599, 10.876], [2.081, 4.222, 7.651], [1.308, 1.248, 7.426], [0.946, 4.78, 6.643], [2.177, 1.953, 5.043], [1.692, 3.299, 11.775], [8.712, 1.345, 7.75], [6.278, 9.825, 10.59], [7.343, 9.203, 6.69], [6.665, 4.953, 6.149], [9.042, 2.141, 11.531], [1.139, 9.95, 5.562], [4.706, 10.15, 10.562], [4.027, 5.57, 9.25], [8.544, 0.18, 8.874], [5.803, 9.532, 7.081], [6.145, 2.661, 7.62], [0.892, 7.412, 6.301], [7.179, 6.339, 8.308], [8.333, 4.554, 12.171], [1.577, 3.761, 9.139], [9.726, 0.66, 11.538], [2.012, 0.276, 8.538], [4.918, 3.121, 5.305], [3.263, 5.186, 10.674], [10.025, 1.533, 5.461], [2.22, 0.909, 9.983], [7.813, 9.16, 13.083], [5.22, 4.537, 9.05], [3.613, 2.255, 5.816], [4.735, 7.006, 9.267], [6.569, 9.684, 12.165], [2.293, 9.767, 23.108], [9.299, 8.095, 24.239], [0.56, 5.659, 22.63], [0.606, 6.364, 20.723], [9.313, 2.863, 22.083], [0.576, 0.337, 20.047], [9.309, 4.669, 23.136], [9.229, 1.46, 17.037], [6.2, 8.035, 20.464], [7.55, 6.85, 24.367], [4.279, 1.06, 18.064], [7.688, 1.14, 21.751], [5.797, 1.703, 23.813], [1.961, 10.218, 18.594], [2.936, 9.395, 16.398], [2.009, 1.883, 20.092], [9.081, 2.382, 15.28], [5.478, 9.159, 16.736], [4.04, 0.368, 23.646], [7.541, 0.367, 23.657], [5.797, 8.104, 24.232], [4.049, 8.574, 20.089], [0.763, 1.776, 17.224], [9.374, 0.52, 19.097], [2.038, 7.459, 18.397], [4.052, 9.29, 24.949], [3.732, 3.623, 18.524], [9.3, 1.699, 23.829], [4.123, 9.577, 18.252], [0.857, 8.866, 17.235], [4.445, 9.574, 15.111], [4.06, 5.662, 22.629], [4.086, 3.824, 21.578], [2.299, 1.703, 23.811], [5.977, 9.797, 19.252], [2.288, 7.197, 22.432], [5.635, 2.708, 18.207], [4.067, 1.334, 21.9], [0.528, 8.934, 20.59], [3.303, 5.967, 20.271], [2.411, 2.762, 22.034], [5.81, 4.676, 23.126], [7.534, 6.481, 20.74], [0.539, 0.365, 23.656], [5.79, 7.196, 22.426], [4.049, 6.848, 24.37], [9.517, 3.07, 19.902], [0.545, 9.285, 24.957], [6.333, 4.631, 18.334], [7.45, 0.528, 19.817], [7.539, 9.288, 24.957], [7.313, 1.425, 17.849], [2.309, 4.673, 23.127], [0.55, 6.845, 24.376], [7.534, 3.739, 21.703], [7.565, 5.66, 22.628], [0.617, 3.708, 21.788], [6.064, 2.128, 20.039], [1.023, 4.172, 18.725], [5.799, 9.768, 23.097], [2.215, 7.733, 20.46], [9.773, 8.073, 18.261], [2.491, 2.032, 18.186], [9.397, 7.342, 20.187], [5.75, 2.761, 22.039], [2.296, 8.099, 24.237], [9.38, 3.613, 17.501], [7.954, 9.002, 20.464], [0.318, 1.151, 21.824], [9.302, 7.192, 22.431], [9.293, 9.763, 23.111], [2.706, 5.443, 18.405], [6.673, 5.701, 13.455], [4.34, 5.962, 13.201], [4.431, 2.597, 15.217], [1.021, 6.207, 15.239], [6.824, 6.159, 16.413], [1.814, 1.883, 14.012], [7.814, 4.378, 14.948], [1.962, 6.009, 14.062], [4.612, 1.119, 14.792], [7.82, 8.525, 16.67], [1.698, 5.48, 16.457], [3.192, 2.691, 16.152], [0.883, 3.263, 15.347], [9.796, 10.049, 16.538], [4.352, 3.628, 14.1], [4.372, 8.053, 13.946], [5.955, 5.961, 17.673], [9.358, 5.504, 19.104], [4.45, 6.027, 17.384], [6.303, 7.182, 18.571], [5.703, 2.986, 16.073], [10.171, 5.454, 14.989], [0.713, 7.666, 15.613], [9.931, 4.122, 18.861]]}, "structure_after_r2SCAN": {"cell_angstrom": [10.5, 10.5, 30.0], "elements": "Si O Si O O O O Si Si Si O Si Si O O O O O Si O O O Si Si O O Si O O Si Si O Si O O O O O Si O O Si O O O O O Si Si O O O O Si Si O O O O O O Si Si O O O O Si O Si O O O Hf Hf O Hf Hf O Hf Hf O O O O O O O O O Hf Hf Hf O O O O O O O Hf Hf Hf Hf O O O O Hf O O O Hf O O Hf O O O O O Hf O O O O O Hf O O O O Hf O Hf Hf Hf Hf O O O O O Hf O Nd P P O O Nd O O Nd O O Nd O O O P O O O O O O P", "tags": "111110010000110110011101010101100001001110000101001011000001110010111011222111211211211111222111121211121212111112122212112122121112111112111221111111111111111111111111", "positions_angstrom": [[6.373, 6.98, 9.58], [7.48, 9.698, 14.514], [1.816, 4.435, 10.653], [3.482, 1.354, 12.043], [7.176, 0.457, 9.734], [4.228, 0.771, 5.989], [3.615, 0.023, 8.344], [9.919, 5.804, 9.917], [8.544, 1.323, 6.105], [1.654, 8.799, 6.61], [7.317, 7.693, 6.087], [6.32, 3.353, 6.142], [7.834, 6.297, 12.056], [7.046, 3.17, 10.199], [10.498, 6.438, 8.531], [6.415, 6.308, 11.093], [8.818, 6.692, 10.656], [3.289, 8.769, 6.44], [4.272, 9.977, 6.959], [6.704, 8.518, 9.811], [0.82, 0.877, 11.992], [8.288, 7.789, 12.731], [1.027, 1.058, 5.821], [5.817, 3.066, 9.169], [3.034, 5.487, 8.006], [4.645, 2.159, 9.789], [7.544, 6.204, 6.729], [9.108, 10.285, 12.491], [8.376, 9.32, 7.97], [2.001, 1.839, 12.503], [8.471, 3.587, 10.837], [3.107, 3.1, 7.116], [0.102, 6.146, 6.951], [7.594, 2.522, 5.557], [7.888, 10.376, 5.69], [9.303, 4.308, 9.631], [9.104, 5.886, 6.422], [1.35, 9.315, 8.151], [3.807, 0.99, 10.508], [9.773, 0.171, 9.926], [0.704, 5.571, 10.896], [2.081, 4.222, 7.651], [1.308, 1.248, 7.426], [0.946, 4.78, 6.643], [2.177, 1.953, 5.043], [1.77, 3.378, 11.873], [8.712, 1.345, 7.75], [6.282, 9.867, 10.555], [7.343, 9.203, 6.69], [6.665, 4.953, 6.149], [9.163, 2.252, 11.407], [1.139, 9.95, 5.562], [4.705, 10.15, 10.546], [4.034, 5.583, 9.245], [8.544, 0.18, 8.874], [5.803, 9.532, 7.081], [6.145, 2.661, 7.62], [0.892, 7.412, 6.301], [7.179, 6.339, 8.308], [8.426, 4.668, 12.061], [1.608, 3.766, 9.166], [9.826, 0.778, 11.464], [2.012, 0.276, 8.538], [4.918, 3.121, 5.305], [3.27, 5.238, 10.662], [10.025, 1.533, 5.461], [2.236, 0.924, 9.97], [7.914, 9.329, 13.002], [5.232, 4.554, 9.058], [3.613, 2.255, 5.816], [4.756, 7.013, 9.281], [6.616, 9.792, 12.122], [2.986, 10.585, 22.852], [9.992, 8.914, 23.982], [1.253, 6.477, 22.374], [1.288, 7.166, 20.467], [10.01, 3.682, 21.834], [1.212, 1.124, 19.791], [10.002, 5.488, 22.88], [9.909, 2.218, 16.74], [6.872, 8.872, 20.23], [8.243, 7.669, 24.11], [4.878, 1.87, 17.842], [8.335, 1.954, 21.489], [6.49, 2.522, 23.557], [2.517, 11.048, 18.265], [3.582, 10.063, 16.178], [2.685, 2.648, 19.844], [9.748, 3.188, 15.026], [6.053, 9.85, 16.623], [4.733, 1.186, 23.389], [8.234, 1.186, 23.401], [6.49, 8.922, 23.976], [4.7, 9.4, 19.847], [1.361, 2.668, 16.895], [10.026, 1.33, 18.812], [2.651, 8.25, 18.142], [4.745, 10.108, 24.692], [4.362, 4.432, 18.16], [9.993, 2.518, 23.573], [4.704, 10.394, 18.005], [1.506, 9.616, 16.899], [5.16, 10.025, 14.86], [4.753, 6.481, 22.373], [4.776, 4.634, 21.317], [2.992, 2.522, 23.555], [6.66, 10.61, 18.984], [2.981, 8.015, 22.176], [6.241, 3.441, 17.888], [4.77, 2.134, 21.638], [1.208, 9.737, 20.347], [3.966, 6.766, 19.993], [3.099, 3.566, 21.763], [6.503, 5.494, 22.87], [8.219, 7.317, 20.504], [1.232, 1.184, 23.4], [6.483, 8.014, 22.17], [4.742, 7.667, 24.113], [10.175, 3.839, 19.681], [1.238, 10.104, 24.701], [7.015, 5.371, 17.791], [8.11, 1.373, 19.541], [8.232, 10.107, 24.701], [7.939, 2.198, 17.525], [3.002, 5.492, 22.871], [1.243, 7.663, 24.119], [8.226, 4.562, 21.456], [8.258, 6.478, 22.372], [1.312, 4.525, 21.536], [6.74, 2.989, 19.737], [1.647, 4.925, 18.499], [6.492, 10.587, 22.84], [2.885, 8.526, 20.203], [10.405, 8.85, 18.0], [3.067, 2.868, 17.909], [10.076, 8.144, 19.926], [6.45, 3.576, 21.775], [2.989, 8.917, 23.981], [9.919, 4.393, 17.303], [8.637, 9.827, 20.176], [0.998, 1.961, 21.569], [9.995, 8.011, 22.174], [9.986, 10.581, 22.855], [3.336, 6.232, 18.139], [6.985, 5.916, 13.507], [4.734, 6.332, 13.077], [4.936, 3.109, 14.903], [1.55, 6.796, 15.06], [7.518, 7.147, 16.191], [1.962, 1.933, 14.064], [8.427, 5.087, 15.129], [2.378, 6.366, 13.839], [5.19, 1.641, 14.53], [8.348, 9.406, 16.673], [2.3, 6.122, 16.252], [3.705, 3.222, 15.852], [1.563, 3.902, 14.858], [10.357, 10.78, 16.255], [4.602, 4.046, 13.748], [4.794, 8.373, 13.962], [6.596, 6.797, 17.378], [10.012, 6.282, 18.887], [5.095, 6.849, 17.103], [6.93, 7.913, 18.4], [6.19, 3.644, 15.697], [10.664, 6.102, 14.917], [1.382, 8.293, 15.334], [10.557, 4.893, 18.624]]}, "notes_on_the_results": {"known_limit": "Where our DFT code holds a lanthanide's 4f shell in the core, it uses pslibrary's PAW files with an added f projector. That projector was set by agreement with VASP, so a repeat in VASP isn't wholly independent. "}, "run_times": ["melt and quench of 2 cells with the learned potential PET-MAD, 64 runs (168 atoms): 2,090 to 5,038 s each on 4 vCPUs (AMD EPYC, Intel Xeon).", "r²SCAN relaxation in our DFT code, 128 runs (168 atoms): 156 to 801 s each on 16 vCPUs (AMD EPYC, Intel Xeon).", "HSE06 single point in our DFT code, 4 runs (168 atoms): 459 to 855 s each on 16 vCPUs (AMD EPYC, Intel Xeon)."]}